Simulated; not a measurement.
{"formula": "Pb2ZrTiO6", "space_group": "R3m", "property": "a dopant's or impurity's charge states, levels and formation energy", "of": {"defect": "Ba on Zr's site"}, "series": ["Guests on Zr's site in Pb2ZrTiO6 (R3m)", "Ba on Zr's site in different crystals"], "results": {"r²SCAN": {"method": {"name": "r²SCAN supercell at one k-point, searched from several starting structures in PBEsol, corrected for its size, and set against HSE06's band edges", "program": "VASP 6.6.1 for the supercells and the alignment of the band edges, and our DFT code for the host's permittivities, gap in HSE06 and competing phases, with our own scripts for the search, the relaxations and the size correction", "known_error": "As it's run here, against 16 measured levels of s and p elements on a site (12 in Si or Ge), this method was 0.09 eV off on average, or 7% of the gap (34% at worst), where guessing mid-gap is 31% off. That passed our mark. It gave no value for 2 more. The tests of the method as it's run here weren't blind: the calculation, and our rules for which values count, were refined after results on those cases had been seen, though nothing was fitted to them. Formation energies were checked only for 8 interstitial 3d metals in Si, and were 0.43 eV (16%) from measured ones on average, and mostly too low.", "formation_energies": "They are VASP's, and aren't shifted to our DFT code's, since no repeat in that code gave one. Only one of the host's elements is set by our DFT code's formation energy of the host. VASP's PAW files here are lighter, and on 247 binary compounds such files' formation energies differed from our DFT code's by 2% on average, but by up to 0.6 eV an ion in oxides."}, "values": {"stable_charges": null, "transition_levels": null, "formation_energy_with_fermi_level_at_valence_band_top_eV": null, "formation_energy_with_fermi_level_in_mid_gap_eV": null}}, "HSE06": {"method": {"name": "HSE06 supercell at one k-point, with the atoms relaxed from where r²SCAN left them after a search in PBEsol, and corrected for its size", "program": "Our DFT code, after the semilocal runs in VASP 6.6.1, with our own scripts for the search, the relaxations and the size correction", "known_error": "As it's run here, against 18 measured levels of s and p elements on a site (13 in Si or Ge), this method was 0.08 eV off on average, or 9% of the gap (36% at worst), and mostly too high, where guessing mid-gap is 32% off. That passed our mark. The tests of the method as it's run here weren't blind: the calculation, and our rules for which values count, were refined after results on those cases had been seen, though nothing was fitted to them."}, "values": {"stable_charges": null, "transition_levels": null}}, "DD-RSH-CAM": {"method": {"name": "DD-RSH-CAM supercell at one k-point, with the atoms relaxed from where r²SCAN left them after a search in PBEsol, and corrected for its size", "program": "Our DFT code, after the semilocal runs in VASP 6.6.1, with our own scripts for the search, the relaxations and the size correction", "known_error": "As it's run here, against 16 measured levels of s and p elements on a site (13 in Si or Ge), this method was 0.10 eV off on average, or 10% of the gap (42% at worst), and mostly too high, where guessing mid-gap is 31% off. That passed our mark. It gave no value for 2 more. The tests of the method as it's run here weren't blind: the calculation, and our rules for which values count, were refined after results on those cases had been seen, though nothing was fitted to them."}, "values": {"stable_charges": null, "transition_levels": null}}}, "agreement": "No functional gave this defect settled charges or levels, so there are none to compare.", "explaining_quantities": {"about": "These are for the first supercell, and the charges that came out stable, except those whose energy is only an estimate. Each functional relaxes from the last one's structure, and stops once it's predicted to gain under 8 meV more (16 in r²SCAN, after its first step), so distances may be a few hundredths of an Å off its own minimum, or still the last one's. One k-point can split bonds that should be equal, by as much as 6% for a soft centre in a narrow gap, and so a splitting of that size doesn't show a real distortion. A guest's move off its site may be false too. Orbitals are Kohn–Sham ones at the supercell's one k-point, which misses the band edges, and count from that functional's own valence-band top with no correction for the cell's charge, so they aren't transition levels. The nearest atoms needn't all be bonded.", "host_band_edges_on_r²SCAN's_structure_with_the_mean_potentials_aligned": {"r²SCAN": {"valence_band_top_eV": 0.0, "conduction_band_bottom_eV": 2.99}, "HSE06": {"valence_band_top_eV": -0.43, "conduction_band_bottom_eV": 3.45}}, "r²SCAN": {"moments_and_shares": "within VASP's atomic spheres", "nearest_atoms_of_the_replaced_atom_Å": {"O": [2.02, 2.02, 2.02, 2.19, 2.19, 2.2]}, "by_charge": {"+2": {"is_settled": false, "nearest_atoms_Å": {"O": [2.41, 2.5, 2.5, 2.59, 2.64, 2.89]}, "guest_off_its_site_Å": 0.73, "largest_move_of_a_host_atom_Å": 2.21, "the_cell's_moment_μB": 0, "highest_filled_orbital": {"eV": -0.14, "percent_on_the_guest": 0}, "lowest_empty_orbital": {"eV": 1.4, "percent_on_the_guest": 0}}, "0": {"is_settled": false, "nearest_atoms_Å": {"O": [2.51, 2.51, 2.53, 2.53, 2.56, 3.05]}, "guest_off_its_site_Å": 0.83, "largest_move_of_a_host_atom_Å": 1.76, "the_cell's_moment_μB": 0, "highest_filled_orbital": {"eV": 0.09, "percent_on_the_guest": 0}, "lowest_empty_orbital": {"eV": 3.16, "percent_on_the_guest": 0}}}}, "HSE06": {"moments_and_shares": "Hirshfeld's and Voronoi's, in our DFT code", "nearest_atoms_of_the_replaced_atom_Å": {"O": [2.0, 2.01, 2.01, 2.21, 2.21, 2.22]}, "by_charge": {"+2": {"is_settled": false, "nearest_atoms_Å": {"O": [2.43, 2.47, 2.54, 2.55, 2.6, 2.97]}, "guest_off_its_site_Å": 0.76, "largest_move_of_a_host_atom_Å": 2.26, "the_cell's_moment_μB": 0, "highest_filled_orbital": {"eV": -0.16, "percent_on_the_guest": 0}, "lowest_empty_orbital": {"eV": 2.46, "percent_on_the_guest": 0}}, "+1": {"is_settled": false, "nearest_atoms_Å": {"O": [2.51, 2.52, 2.53, 2.55, 2.7, 3.09]}, "guest_off_its_site_Å": 0.85, "largest_move_of_a_host_atom_Å": 1.93, "the_cell's_moment_μB": 1, "moment_on_the_guest_μB": 0.0, "highest_filled_orbital": {"eV": -0.2, "percent_on_the_guest": 0}, "lowest_empty_orbital": {"eV": 1.38, "percent_on_the_guest": 0}}, "0": {"is_settled": false, "nearest_atoms_Å": {"O": [2.51, 2.52, 2.52, 2.53, 2.55, 3.08]}, "guest_off_its_site_Å": 0.84, "largest_move_of_a_host_atom_Å": 1.75, "the_cell's_moment_μB": 0, "highest_filled_orbital": {"eV": 0.01, "percent_on_the_guest": 0}, "lowest_empty_orbital": {"eV": 4.12, "percent_on_the_guest": 0}}}}, "DD-RSH-CAM": {"moments_and_shares": "Hirshfeld's and Voronoi's, in our DFT code", "nearest_atoms_of_the_replaced_atom_Å": {"O": [2.0, 2.0, 2.01, 2.22, 2.22, 2.23]}, "by_charge": {"+2": {"is_settled": false, "nearest_atoms_Å": {"O": [2.44, 2.47, 2.53, 2.55, 2.6, 2.95]}, "guest_off_its_site_Å": 0.71, "largest_move_of_a_host_atom_Å": 2.28, "the_cell's_moment_μB": 0, "highest_filled_orbital": {"eV": -0.15, "percent_on_the_guest": 0}, "lowest_empty_orbital": {"eV": 3.09, "percent_on_the_guest": 0}}, "+1": {"is_settled": false, "nearest_atoms_Å": {"O": [2.52, 2.53, 2.53, 2.54, 2.7, 3.1]}, "guest_off_its_site_Å": 0.84, "largest_move_of_a_host_atom_Å": 1.89, "the_cell's_moment_μB": 1, "moment_on_the_guest_μB": 0.0, "highest_filled_orbital": {"eV": -0.21, "percent_on_the_guest": 0}, "lowest_empty_orbital": {"eV": 2.37, "percent_on_the_guest": 0}}, "0": {"is_settled": false, "nearest_atoms_Å": {"O": [2.51, 2.53, 2.53, 2.53, 2.54, 3.08]}, "guest_off_its_site_Å": 0.81, "largest_move_of_a_host_atom_Å": 1.69, "the_cell's_moment_μB": 0, "highest_filled_orbital": {"eV": -0.06, "percent_on_the_guest": 0}, "lowest_empty_orbital": {"eV": 4.8, "percent_on_the_guest": 0}}}}}, "structure": {"host": {"relaxed_in": "r²SCAN", "relaxed_by": "our DFT code", "cell": {"a": 5.734, "c": 14.243}, "sites": [["Pb", "3a", 0, 0, 0], ["Pb", "3a", 0, 0, 0.4975], ["Zr", "3a", 0, 0, 0.7297], ["Ti", "3a", 0, 0, 0.2297], ["O", "9b", 0.1667, 0.8333, 0.2936], ["O", "9b", 0.1768, 0.8232, 0.7988]], "starting_structure": "a calculated one from the Materials Project"}, "defect_in_r²SCAN": {"supercell_vectors_Å": [[5.734, -6.621, -4.748], [-2.867, 8.276, -4.748], [5.734, 6.621, 4.748]], "the_16_nearest_atoms_from_the_guest_by_charge_Å": {"+2, not settled": [["O", -2.28, -0.3, 0.73], ["O", -0.61, -1.26, -2.07], ["O", -0.08, 2.37, 0.8], ["O", 1.51, 1.48, -1.51], ["O", 2.34, 1.18, -0.36], ["O", -1.67, 1.48, -1.83], ["Pb", -0.26, -3.2, 0.99], ["O", 2.12, 0.6, 2.61], ["Pb", -0.3, 0.33, 3.39], ["Pb", 2.57, -1.54, -1.68], ["O", 0.86, -1.82, 2.79], ["O", 2.19, -2.61, 0.6], ["Ti", 2.58, -1.25, 2.03], ["Pb", 2.25, 2.66, 1.26], ["Pb", -3.32, -1.01, -1.31], ["Pb", -0.46, 3.46, -1.31]], "0, not settled": [["O", 2.39, -0.35, 0.66], ["O", 0.81, -1.36, -1.94], ["O", -0.77, 1.36, -1.98], ["O", 0.81, 2.31, 0.63], ["O", -1.49, 0.27, 2.07], ["O", 2.09, 1.18, -1.88], ["O", -1.98, -2.69, 0.51], ["Ti", -2.43, -1.51, 1.92], ["Pb", 0.61, -3.3, 0.95], ["Pb", -2.67, -1.46, -1.75], ["Pb", -2.53, 2.36, 0.81], ["Pb", 3.18, -1.06, -1.43], ["O", -3.55, -0.55, 0.61], ["Pb", 0.66, 0.51, 3.57], ["Pb", 0.56, 3.34, -1.49], ["Pb", 0.65, 0.37, -3.65]]}}}, "notes": {"on all the methods": ["Charges from +2 to −2 were calculated, in a supercell of 60 atoms whose images lie 10.0 Å apart. There, at one mean-value k-point, away from Γ, VASP relaxed 27 defect structures with PBEsol, and then, with r²SCAN, the best at each charge that the defect held. A relaxation stops, often at its first step in the second functional, once it is predicted to gain under 4 meV more in the first or 8 meV in the second (16 after its first step), and that gain is counted. One that runs out of steps may have up to 50 meV left. The size correction (after Kumagai and Oba) uses a static permittivity of 30 to 177 by axis.", "This Ba has no valence electron left to give once the defect's charge is −2, so at 0 and +2 the further holes are on the host's atoms.", "Only the nearest neighbours are listed, so longer bonds may be left out.", "Every value leaves out spin–orbit coupling, which in r²SCAN narrows the host's gap by 0.03 eV (1%).", "The host was relaxed with its symmetry kept. On a coarser k-mesh that both codes took, VASP's gap with the supercell's PAW files differs from our DFT code's in HSE06 by −0.056 eV (−1.4%), and in DD-RSH-CAM by +0.013 eV (+0.3%). The conduction-band bottom is set by our DFT code's gap, so depths below it from VASP's cells would change by as much against VASP's own.", "DD-RSH-CAM's share of exact exchange comes from the electronic permittivity in r²SCAN, and wasn't made self-consistent. Fitted to the screening in the random-phase approximation on r²SCAN's bands, its inverse range is 1.40 Å⁻¹.", "The search can miss a lower structure. In the quickest 59 settled defects of a random sample, twelve further random starting structures at each charge that they held lowered the least energy at some Fermi level by over 0.1 eV in 8, in r²SCAN's first supercell, and by up to 1.3 eV (26% of that gap). This record's search had no such random structures.", "To scale any error here, 0.1 eV is 2.6% of this crystal's gap in HSE06. The tests and other runs of ours that the methods' notes cite mostly used earlier builds of the programs."], "on r²SCAN": ["The band edges are HSE06's, by our DFT code, 3.9 eV apart, with the top placed by VASP. Aligned by the mean electrostatic potential, HSE06's valence-band top lies 0.43 eV below r²SCAN's, and its conduction-band bottom 0.46 eV above r²SCAN's, whose gap is 2.99 eV with the supercell's settings. Unless it is said below, a deep level stays put while those edges move, so its depth changes by that edge's shift.", "The defect's levels aren't settled, since at a charge of +2 and −2 a rearrangement reached the far half of the cell. Started from the same rearrangement, the perfect supercell gains nothing that matters in PBEsol, so the rearrangement is the defect's own, and reaches too far for this cell.", "The study goes on without counting those runs of the defect, so none of the numbers below is settled. That leaves no calculated state at a charge of −2, though one there may be stable. It may lie far lower, so any formation energy below may be far too high, and any charge beyond those that were calculated is a guess. As the Fermi level rises through the gap, the defect's charge goes from +2 to 0. (+2/0) lies 0.25 eV above the valence-band top and 3.63 eV below the conduction-band bottom. It takes more than one electron at once, but there the charge +1 lies 0.06 eV higher, so near that a negative U isn't shown.", "At a charge of 0, it has 6 O at 2.51 to 3.05 Å, where Zr had 6 O at 2.01 to 2.21 Å, and lies 0.8 Å off the site, and one O atom has moved 1.8 Å away from the defect's site, and two O have formed a bond of 1.48 Å. At a charge of +2, it has 6 O at 2.41 to 2.89 Å, where Zr had 6 O at 2.01 to 2.21 Å, and lies 0.7 Å off the site, and one O atom has moved 2.2 Å off its site, and two O have formed a bond of 1.45 Å.", "Formation energy, not settled: 3.54 eV with the Fermi level in mid-gap (3.04 eV at the valence-band top and 3.54 eV at the conduction-band bottom), under the conditions of growth that favour the defect most, with chemical potentials, counted from the elements at 0 K, of −5.70 eV for Ba and −9.04 eV for Zr, in equilibrium with O₂ gas at 1000 K and 1 bar, solid PbO from the Materials Project, solid PbTiO₃ from the Materials Project, solid BaTiO₃ from the Materials Project and solid ZrO₂ from the Materials Project. These energies put the crystal 31 meV per atom above its competing phases of other formulas, so it is taken as level with them, which narrows the chemical potentials' range or fixes them.", "At a charge of +2 the defect can capture an electron from the conduction-band bottom, which frees 3.56 eV. Its luminescence isn't settled, since its levels aren't, so these numbers are only for information. The atoms then rearrange, by 21.3 amu^½ Å in mass-weighted distance, and give 2.24 eV to phonons, so the emission peaks at 1.32 eV. Of that relaxation, 0.18 eV is the correction for the cell's size, mostly for the ions' polarisation beyond it. The motion and its forces are only those within the cell. An atom moves by 1.5 Å or more, even to the nearest copy of the final structure. By the forces that set off that motion, the phonons' mean energy is 30 meV, and so the Huang–Rhys factor is 75. That makes the band 0.61 eV wide at half its height in the cold, and 0.84 eV at 300 K. The two states' parabolas cross 0.20 eV up, which is the classical barrier to capture without light. Any error in HSE06's gap passes into these energies. This capture is at the level (+2/+1), 0.32 eV above the valence-band top and 3.56 eV below the conduction-band bottom. That isn't among the levels above, since the state at a charge of +1 misses being stable by 0.06 eV where it comes nearest. In that state, with one unpaired electron and 46% of the atoms' spin on two O, it has 6 O at 2.52 to 3.07 Å, where Zr had 6 O at 2.01 to 2.21 Å, and lies 0.9 Å off the site, and one O atom has moved 1.9 Å away from the defect's site, and two O have formed a bond of 1.42 Å.", "At a charge of +2, 0 and −2 at least one starting structure didn't settle, or moved atoms too far out for this cell, and is left out. That near the valence-band top, and at so high a charge, (+2/0) may not lie in the gap at all, given the error of the correction for the cell's size.", "These further numbers aren't settled. States at a charge of +2 and −2 aren't counted, since a rearrangement reached the far half of the cell. If they are counted, then by r²SCAN's own states, at +2, +1, 0 and −2, (+2/0) lies 0.71 eV above the valence-band top, and (0/−2) lies 1.10 eV above the valence-band top. The formation energy in mid-gap is then 1.87 eV, under the conditions of growth that favour the defect most.", "The chemical potentials rest on energies at 0 K in r²SCAN, by our DFT code, of the elements, the host and any competing phases, each relaxed within its symmetry and searched for lower magnetic states in small cells. Those phases were picked from lists of known and predicted crystals by earlier calculations and learned potentials' estimates, so one may have been missed. Unmeasured cells that seem to be only the host with a little of the guest weren't counted."], "on HSE06": ["The defect's levels aren't settled, since at a charge of +2 and −2 a rearrangement reached the far half of the cell. Started from the same rearrangement, the perfect supercell gains nothing that matters in PBEsol, so the rearrangement is the defect's own, and reaches too far for this cell. The study goes on without counting those runs of the defect, so none of the numbers below is settled. That leaves no calculated state at a charge of −2, though one there may be stable. It may lie far lower, so any formation energy below may be far too high, and any charge beyond those that were calculated is a guess.", "Our DFT code then relaxed the perfect cell and five of the defect's structures in HSE06, on the same lattice. The perfect cell's atoms moved by up to 0.04 Å, which gained 0.07 eV, and the defect's structures were given the same moves beforehand. The valence-band top and the gap of 3.92 eV are HSE06's by our DFT code for the crystal's own cell, whose atoms were relaxed likewise, but on a k-mesh and with its symmetry kept. That widened the gap by 0.04 eV.", "At each structure's end our DFT code searched for a lower electronic state, with the net spin free. The atoms were held in that search, so it can miss a state that is lower only once they have moved. For the states that count it found none more than 0.03 eV lower.", "As the Fermi level rises through the gap, the defect's charge goes from +2 to +1, then 0. (+2/+1) lies 0.20 eV above the valence-band top and 3.72 eV below the conduction-band bottom. (+1/0) lies 0.58 eV above the valence-band top and 3.34 eV below the conduction-band bottom.", "Counting from the valence-band top, the study from r²SCAN's energies, in HSE06's gap of 3.88 eV on r²SCAN's structure, has (+2/0) at 0.25 eV.", "At a charge of 0, it has 5 O at 2.51 to 2.55 Å, where Zr had 6 O at 2.00 to 2.23 Å (of which 1 O is now 3.08 Å away), and lies 0.8 Å off the site, and one O atom has moved 1.7 Å away from the defect's site, and two O have formed a bond of 1.44 Å. At a charge of +1, with one unpaired electron and 77% of the atoms' spin on two O, it has 5 O at 2.51 to 2.70 Å, where Zr had 6 O at 2.00 to 2.23 Å (of which 1 O is now 3.09 Å away), and lies 0.9 Å off the site, and one O atom has moved 1.9 Å away from the defect's site, and two O have formed a bond of 1.32 Å. At a charge of +2, it has 5 O at 2.43 to 2.60 Å, where Zr had 6 O at 2.00 to 2.23 Å (of which 1 O is now 2.97 Å away), and lies 0.8 Å off the site, and one O atom has moved 2.3 Å off its site, and two O have formed a bond of 1.41 Å.", "The defect's own relaxation in HSE06 gained 0.48 eV at +2, 0.26 eV at +1 and 0.10 eV at 0.", "At a charge of +1 the defect can capture an electron from the conduction-band bottom, which frees 3.34 eV. Its luminescence isn't settled, since its levels aren't, so these numbers are only for information. The atoms then move, by 3.0 amu^½ Å in mass-weighted distance, and give 0.93 eV to phonons, so the emission peaks at 2.41 eV. Of that relaxation, 0.25 eV is the correction for the cell's size, mostly for the ions' polarisation beyond it. The motion and its forces are only those within the cell. By the forces that set off that motion, the phonons' mean energy is 102 meV, and so the Huang–Rhys factor is 9.2. That makes the band 0.72 eV wide at half its height in the cold, and 0.74 eV at 300 K. The two states' parabolas cross 1.6 eV up, which is the classical barrier to capture without light. Any error in HSE06's gap passes into these energies.", "At a charge of +2, 0 and −2 at least one starting structure didn't settle, or moved atoms too far out for this cell, and is left out. That near the valence-band top, and at so high a charge, (+2/+1) may not lie in the gap at all, given the error of the correction for the cell's size.", "These further numbers aren't settled. States at a charge of +2 and −2 aren't counted, since a rearrangement reached the far half of the cell before the hybrid's own relaxation. If they are counted, then by HSE06's own states, at +2, +1, 0 and −2, (+2/+1) lies 0.53 eV above the valence-band top, and (0/−2) lies 1.31 eV above the valence-band top."], "on DD-RSH-CAM": ["The defect's levels aren't settled, since at a charge of +2 and −2 a rearrangement reached the far half of the cell. Started from the same rearrangement, the perfect supercell gains nothing that matters in PBEsol, so the rearrangement is the defect's own, and reaches too far for this cell. The study goes on without counting those runs of the defect, so none of the numbers below is settled. That leaves no calculated state at a charge of −2, though one there may be stable. It may lie far lower, so any formation energy below may be far too high, and any charge beyond those that were calculated is a guess.", "Our DFT code then relaxed the perfect cell and five of the defect's structures in DD-RSH-CAM, on the same lattice. The perfect cell's atoms moved by up to 0.06 Å, which gained 0.17 eV, and the defect's structures were given the same moves beforehand. The valence-band top and the gap of 4.42 eV are DD-RSH-CAM's by our DFT code for the crystal's own cell, whose atoms were relaxed likewise, but on a k-mesh and with its symmetry kept. That widened the gap by 0.05 eV. DD-RSH-CAM's share of exact exchange falls from 100% at short range to 16% at long range, which is the inverse of the crystal's electronic permittivity, and is half way between at 0.3 Å. Where a band edge is made of d levels whose shell isn't full, DD-RSH-CAM's gap can be far too wide: by 1 to 3 eV in the monoxides from MnO to NiO (Liu et al., 2020, J. Phys.: Condens. Matter 32, 015502). In our tests it is 0.7 eV too wide in TiO₂, whose shell is empty, and in LiCoO₂, whose cobalt has no moment, it is 6.5 eV where HSE06 gives 4.2.", "At each structure's end our DFT code searched for a lower electronic state, with the net spin free. The atoms were held in that search, so it can miss a state that is lower only once they have moved. For the states that count it found none more than 0.03 eV lower.", "As the Fermi level rises through the gap, the defect's charge goes from +2 to +1, then 0. (+2/+1) lies 0.37 eV above the valence-band top and 4.04 eV below the conduction-band bottom. (+1/0) lies 0.94 eV above the valence-band top and 3.48 eV below the conduction-band bottom.", "Counting from the valence-band top, the study from r²SCAN's energies, in HSE06's gap of 3.9 eV, has (+2/0) at 0.25 eV. That puts (+2/0) 3.63 eV below HSE06's conduction-band bottom.", "At a charge of 0, it has 5 O at 2.51 to 2.54 Å, where Zr had 6 O at 1.99 to 2.24 Å (of which 1 O is now 3.08 Å away), and lies 0.8 Å off the site, and one O atom has moved 1.7 Å away from the defect's site, and two O have formed a bond of 1.42 Å. At a charge of +1, with one unpaired electron and 85% of the atoms' spin on two O, it has 5 O at 2.52 to 2.70 Å, where Zr had 6 O at 1.99 to 2.24 Å (of which 1 O is now 3.10 Å away), and lies 0.8 Å off the site, and one O atom has moved 1.9 Å away from the defect's site, and two O have formed a bond of 1.29 Å. At a charge of +2, it has 6 O at 2.44 to 2.95 Å, where Zr had 6 O at 1.99 to 2.24 Å, and lies 0.7 Å off the site, and one O atom has moved 2.3 Å off its site, and two O have formed a bond of 1.39 Å.", "The defect's own relaxation in DD-RSH-CAM gained 0.71 eV at +2, 0.49 eV at +1 and 0.20 eV at 0.", "At a charge of +1 the defect can capture an electron from the conduction-band bottom, which frees 3.48 eV. Its luminescence isn't settled, since its levels aren't, so these numbers are only for information. The atoms then move, by 3.8 amu^½ Å in mass-weighted distance, and give 1.13 eV to phonons, so the emission peaks at 2.35 eV. Of that relaxation, 0.26 eV is the correction for the cell's size, mostly for the ions' polarisation beyond it. The motion and its forces are only those within the cell. By the forces that set off that motion, the phonons' mean energy is 109 meV, and so the Huang–Rhys factor is 10. That makes the band 0.83 eV wide at half its height in the cold, and 0.84 eV at 300 K. The two states' parabolas cross 1.2 eV up, which is the classical barrier to capture without light. Any error in DD-RSH-CAM's gap passes into these energies.", "At a charge of +2, 0 and −2 at least one starting structure didn't settle, or moved atoms too far out for this cell, and is left out.", "These further numbers aren't settled. States at a charge of +2 and −2 aren't counted, since a rearrangement reached the far half of the cell before the hybrid's own relaxation. If they are counted, then by DD-RSH-CAM's own states, at +2, +1, 0 and −2, (+2/+1) lies 0.40 eV above the valence-band top, and (0/−2) lies 1.61 eV above the valence-band top."]}, "run_times": ["HSE06 single point, with a search for lower states, in our DFT code, 2 runs (60 atoms): 192 to 232 s each on 8 vCPUs (AMD EPYC, Intel Xeon).", "HSE06 relaxation, with a search for lower states, in our DFT code, 7 runs (60 atoms): 218 to 2,415 s each on 8 vCPUs (AMD EPYC, Intel Xeon).", "HSE06 band edges of the host in our DFT code (10 atoms): 26 s on 16 vCPUs (AMD EPYC).", "HSE06 relaxation of the host's own cell in our DFT code (10 atoms): 149 s on 8 vCPUs (Intel Xeon).", "HSE06 band edges of the host in our DFT code (10 atoms): 80 s on 8 vCPUs (Intel Xeon).", "DD-RSH-CAM single point, with a search for lower states, in our DFT code, 2 runs (60 atoms): 468 to 562 s each on 8 vCPUs (AMD EPYC, Intel Xeon).", "DD-RSH-CAM relaxation, with a search for lower states, in our DFT code, 7 runs (60 atoms): 348 to 2,204 s each on 8 vCPUs (AMD EPYC, Intel Xeon).", "DD-RSH-CAM band edges of the host in our DFT code (10 atoms): 46 s on 16 vCPUs (AMD EPYC).", "DD-RSH-CAM relaxation of the host's own cell in our DFT code (10 atoms): 126 s on 8 vCPUs (AMD EPYC).", "DD-RSH-CAM band edges of the host in our DFT code (10 atoms): 94 s on 8 vCPUs (AMD EPYC)."]}